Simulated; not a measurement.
{"formula": "Tl2GeTeO6", "space_group": "R3", "property": "electric field gradients and quadrupole couplings", "method": {"name": "r²SCAN+rVV10", "program": "dft", "known_error": "In our tests on 74 crystals, 83 quadrupole couplings of various elements lay typically 10% from the measured ones, and within 25% four times in five, though small ones can be far off."}, "notes": ["The gradients are for atoms at rest. Vzz is the tensor's principal value of largest size. A coupling is the size of eQVzz/h, for the isotope's tabulated quadrupole moment Q (Stone, IAEA, INDC(NDS)-0833, 2021). A site's number counts its element's sites in the structure's order.", "Spin–orbit coupling is left out, which can move the gradients at and beside Tl and Te. In our tests it moved some heavy elements' by next to nothing, and Bi's in Bi₂Se₃ by over half.", "We haven't compared a gradient at Tl1 and Tl2 with measurement, so the known error doesn't cover it.", "The remaining notes are on the crystal's structure and ground state.", "The gap in r²SCAN+rVV10 is typically 20 to 30% too narrow, by our tests.", "With spin–orbit coupling a gap in r²SCAN+rVV10 is usually too narrow, so it needn't be nearer the real one than the gap without."], "caution": "Some of these results are doubtful; see the notes after them.", "values": {"sites": {"Tl1": {"Vzz_1e21_V_per_m2": -15.7, "asymmetry": 0.0}, "Tl2": {"Vzz_1e21_V_per_m2": -15.6, "asymmetry": 0.0}, "Ge": {"Vzz_1e21_V_per_m2": 1.36, "asymmetry": 0.0, "isotope": "73Ge", "quadrupole_coupling_size_MHz": 6.46, "highest_NQR_line_MHz": 1.08}, "Te": {"Vzz_1e21_V_per_m2": 3.49, "asymmetry": 0.0}, "O1": {"Vzz_1e21_V_per_m2": -9.88, "asymmetry": 0.97, "isotope": "17O", "quadrupole_coupling_size_MHz": 6.11, "highest_NQR_line_MHz": 1.62}, "O2": {"Vzz_1e21_V_per_m2": -9.86, "asymmetry": 0.97, "isotope": "17O", "quadrupole_coupling_size_MHz": 6.1, "highest_NQR_line_MHz": 1.62}}}, "structure": {"cell": {"a": 5.097, "c": 21.817}, "sites": [["Tl", "3a", 0, 0, 0], ["Tl", "3a", 0, 0, 0.2436], ["Ge", "3a", 0, 0, 0.4551], ["Te", "3a", 0, 0, 0.7884], ["O", "9b", 0.0045, 0.6209, 0.1709], ["O", "9b", 0.0044, 0.3836, 0.0725]], "relaxed_in": "r²SCAN+rVV10", "starting_structure": "a calculated one, made by putting other elements into a structure from the Materials Project or the Crystallography Open Database and relaxing it with the learned potential PET-OMat"}, "ground_state": {"method": "r²SCAN+rVV10", "program": "dft", "energy_above_hull_meV_per_atom": 0, "magnetic_order": "none"}, "notes_on_the_results": {"notes": ["By Löwdin's projections, O1's p orbital along the axis of Vzz holds 1.85 electrons, and the two across it 1.58 each on average; O2's p orbital along the axis of Vzz holds 1.85 electrons, and the two across it 1.58 each on average. These counts move charge from anions to cations, so they compare only between sites with like neighbours, and to about 0.03 electron. In our tests such counts followed large changes of a gradient, but not always those of about 10%.", "Where the asymmetry is near 1, Vzz's sign and axis say little."]}, "run_times": {"this_property": ["r²SCAN+rVV10 single point with electric field gradients (10 atoms, 256 k-points): 32 s on 4 vCPUs (Intel Xeon).", "r²SCAN+rVV10 single point (10 atoms, 256 k-points): 37 s on 4 vCPUs (Intel Xeon).", "Together these used 4.6 vCPU-minutes."]}}